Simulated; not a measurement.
{"formula": "Ni4RhZn5", "space_group": "P4/mmm", "property": "plasma frequency and Fermi velocity", "method": {"name": "r²SCAN", "program": "The DFT code and BoltzTraP2 26.3.1", "known_error": "In our tests on 28 metals, its plasma frequencies missed the measured ones by 13% in the median and were mostly too high, most of all in the magnets Fe and FeSn, at 1.7 and 2.6 times the measured."}, "notes": ["BoltzTraP2 interpolated the bands from 432 irreducible k-points. The sums over the Fermi surface are at 300 K, without spin–orbit coupling. The plasma frequency is Drude's, unscreened. All electrons are taken to have one mean free path λ, which isn't calculated. Correlations that make electrons heavier are left out."], "values": {"plasma_frequency_eV": 4.88, "rms_fermi_velocity_1e5_m_per_s": 5.47, "resistivity_times_mean_free_path_1e-16_ohm_m2": 12.2, "lowest_plasma_frequency_eV": 4.21, "highest_plasma_frequency_eV": 5.18, "resistivity_times_mean_free_path_along_best_axis_1e-16_ohm_m2": 10.1, "resistivity_times_mean_free_path_along_worst_axis_1e-16_ohm_m2": 20.3}, "structure": {"cell": {"a": 2.917, "c": 14.007}, "sites": [["Ni", "2g", 0, 0, 0.2081], ["Ni", "2g", 0, 0, 0.4026], ["Rh", "1a", 0, 0, 0], ["Zn", "1d", 0.5, 0.5, 0.5], ["Zn", "2h", 0.5, 0.5, 0.1083], ["Zn", "2h", 0.5, 0.5, 0.3047]], "relaxed_in": "r²SCAN", "starting_structure": "a calculated one from the Alexandria database"}, "ground_state": {"method": "r²SCAN", "program": "dft", "energy_above_hull_meV_per_atom": 9, "magnetic_order": "none"}, "notes_on_the_results": {"notes": ["The plasma frequency is 5.18 eV in the ab plane and 4.21 along c, with a root mean square of 4.88. On their own k-mesh, these sums have 0.36 states per eV and atom at the Fermi level.", "The resistivity times λ is 10.1 × 10⁻¹⁶ Ω m² in the ab plane and 20.3 along c, with a harmonic mean of 12.2."]}, "run_times": {"this_property": ["r²SCAN single point with band energies (10 atoms, 392 k-points, bands at 84 k-points): 21 s on 4 vCPUs (AMD EPYC).", "r²SCAN single point with band energies, 4 runs (10 atoms, 392 k-points): from 10 s (bands at 180 k-points) to 18 s (bands at 432 k-points) on 16 vCPUs (AMD EPYC), summing to 53 s.", "BoltzTraP2, band interpolation and Boltzmann transport, 3 runs (10 atoms, 11 bands): from 7 s (84 irreducible k-points) to 11 s (432 irreducible k-points) on 4 vCPUs (AMD EPYC), summing to 25 s.", "Together these used 17 vCPU-minutes."]}}